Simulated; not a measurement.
{"formula": "Li2EuGeSe4", "space_group": "I-42m", "property": "effective masses", "method": {"name": "r²SCAN without spin–orbit coupling or phonons, as the bare bands' conductivity masses, averaged over each edge's carriers at 300 K", "program": "The DFT code and BoltzTraP2 26.3.1", "known_error": "We have no test on magnets or on bands as narrow as its holes', whose masses depend strongly on the functional, and whose real carriers often hop as small polarons."}, "notes": ["A carrier's mass is the harmonic mean over directions.", "The distance to the next band is the least at one k-point, among the states within 0.1 eV of the edge.", "Spin–orbit coupling on its heavy atoms can change the masses markedly.", "The moments are held in their order, which a real crystal may have lost at 300 K. Another order, even of nearly the same energy, can halve or double a heavy mass.", "Values are capped at 50 mₑ. A heavier mass is only rough, and the interpolation's noise can make it far too light.", "r²SCAN puts europium's filled 4f states too high, so the holes here may be theirs where a real crystal's aren't.", "The remaining notes are on the crystal's structure and ground state.", "r²SCAN can make the volume of a compound of divalent Eu 5% too small.", "r²SCAN puts europium's filled 4f states too high, so the real gap may be much wider than r²SCAN's.", "r²SCAN can choose the wrong magnetic order, or give one to a crystal that really has none."], "caution": "Some of these results are doubtful; see the notes after them.", "structure": {"cell": {"a": 6.899, "c": 7.979}, "sites": [["Li", "4d", 0, 0.5, 0.25], ["Eu", "2a", 0, 0, 0], ["Ge", "2b", 0, 0, 0.5], ["Se", "8i", 0.199, 0.199, 0.3319]], "relaxed_in": "r²SCAN", "starting_structure": "a calculated one, made by putting other elements into a structure from the Materials Project or the Crystallography Open Database and relaxing it with the learned potential PET-OMat"}, "values": {"electron_mass_mₑ": 0.49, "electron_masses_by_direction_mₑ": {"in the ab plane": 0.54, "along c": 0.42}, "electron_density_of_states_mass_mₑ": 0.5, "effective_density_of_conduction_states_at_300_K_per_cm3": 8.9e+18, "distance_to_the_next_conduction_band_of_its_spin_eV": 1.07, "hole_mass_mₑ": "over 50", "hole_masses_by_direction_mₑ": {"in the ab plane": "over 50", "along c": "over 50"}, "hole_density_of_states_mass_mₑ": 33, "effective_density_of_valence_states_at_300_K_per_cm3": 4.8e+21, "distance_to_the_next_valence_band_of_its_spin_eV": 0.0}, "ground_state": {"method": "r²SCAN", "program": "dft", "energy_above_hull_meV_per_atom": 0, "magnetic_order": "antiferromagnetic"}, "notes_on_the_results": {"notes": ["Holes: 100 mₑ in the ab plane and 130 along c, with a harmonic mean of 110. Their density-of-states mass, with all bands and valleys, is 33.0 mₑ. At the edge's own wavevector, the next band of its spin lies 0.05 eV lower. Among the states within 0.1 eV of the edge, that vertical distance falls to zero.", "The gap of these bands, 0.17 eV, is well under HSE06's, 1.80, so their edges may be other states than the real ones, or have other shapes.", "The magnetic cell is twice as large as the crystal's primitive cell. That folds the bands, so the next band can be the same one, brought from another wavevector."]}, "run_times": {"this_property": ["r²SCAN single point with band energies, 5 runs (16 atoms, 96 k-points, spin-polarised): from 23 s (bands at 50 k-points) to 2.4 min (bands at 320 k-points) on 16 vCPUs, summing to 5.3 min.", "BoltzTraP2, band interpolation and Boltzmann transport (16 atoms, 16 bands, 95 irreducible k-points): 5 s on 4 vCPUs (Intel Xeon).", "Together these used 86 vCPU-minutes."]}}